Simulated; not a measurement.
{"formula": "InSe2", "space_group": "Cmcm", "property": "band gap", "method": {"name": "HSE06, without phonons or spin–orbit coupling, but for the values that name the coupling", "program": "dft", "known_error": "In our tests HSE06 closed several narrow gaps, of up to 0.3 eV, and an optical one of 0.75 eV. A zero can also be false where the real crystal has a lower symmetry."}, "notes": ["The calculation keeps the crystal's symmetry, so it could miss a gap that needs orbitals or charges to order, or atoms to pair.", "The change that spin–orbit coupling makes to the gap is from HSE06 made self-consistent with it."], "values": {"band_gap_eV": 0.0, "band_gap_with_spin_orbit_eV": 0.0}, "structure": {"cell": {"a": 4.001, "b": 13.892, "c": 5.337}, "sites": [["In", "4c", 0, 0.1598, 0.25], ["Se", "4c", 0, 0.5192, 0.25], ["Se", "4c", 0, 0.7997, 0.25]], "relaxed_in": "r²SCAN", "starting_structure": "a calculated one from the Alexandria database"}, "ground_state": {"method": "r²SCAN", "program": "dft", "energy_above_hull_meV_per_atom": 77, "band_gap_eV": 0.0, "magnetic_order": "none"}, "notes_on_the_results": {"notes": ["The valence and conduction bands overlap, by at least 0.59 eV.", "With the coupling, the valence and conduction bands overlap, by at least 0.57 eV."]}, "run_times": {"this_property": ["HSE06 single point with band energies (6 atoms, 135 k-points, bands at 10 k-points): 21 s on 16 vCPUs (AMD EPYC).", "r²SCAN+SOC single point with band energies (6 atoms, 200 k-points, with a search for the band edges over many further k-points): 16 s on 16 vCPUs (AMD EPYC).", "HSE06+SOC single point with band energies (6 atoms, 135 k-points, bands at 2 k-points): 2.1 min on 16 vCPUs (AMD EPYC).", "Together these used 44 vCPU-minutes."]}}